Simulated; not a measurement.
{"formula": "HfTaW14", "space_group": "Cmmm", "property": "plasma frequency and Fermi velocity", "method": {"name": "r²SCAN", "program": "The DFT code and BoltzTraP2 26.3.1", "known_error": "In our tests on 28 metals, its plasma frequencies missed the measured ones by 13% in the median and were mostly too high, most of all in the magnets Fe and FeSn, at 1.7 and 2.6 times the measured."}, "notes": ["BoltzTraP2 interpolated the bands from 6728 irreducible k-points. The sums over the Fermi surface are at 300 K, without spin–orbit coupling. The plasma frequency is Drude's, unscreened. All electrons are taken to have one mean free path λ, which isn't calculated. Correlations that make electrons heavier are left out."], "values": {"plasma_frequency_eV": 5.97, "rms_fermi_velocity_1e5_m_per_s": 7.9, "resistivity_times_mean_free_path_1e-16_ohm_m2": 12.0, "lowest_plasma_frequency_eV": 5.9, "highest_plasma_frequency_eV": 6.05, "resistivity_times_mean_free_path_along_best_axis_1e-16_ohm_m2": 11.5, "resistivity_times_mean_free_path_along_worst_axis_1e-16_ohm_m2": 12.4}, "structure": {"cell": {"a": 6.375, "b": 9.031, "c": 9.025}, "sites": [["Hf", "2a", 0, 0, 0], ["Ta", "2b", 0.5, 0, 0], ["W", "2c", 0.5, 0, 0.5], ["W", "2d", 0, 0, 0.5], ["W", "4e", 0.25, 0.25, 0], ["W", "4f", 0.25, 0.25, 0.5], ["W", "8n", 0, 0.2499, 0.2515], ["W", "8o", 0.2515, 0, 0.257]], "relaxed_in": "r²SCAN", "starting_structure": "a calculated one from the Alexandria database"}, "ground_state": {"method": "r²SCAN", "program": "dft", "energy_above_hull_meV_per_atom": 40, "magnetic_order": "none"}, "notes_on_the_results": {"notes": ["The plasma frequency is 6.05 eV along a, 5.95 along c and 5.90 along b, with a root mean square of 5.97. On their own k-mesh, these sums have 0.35 states per eV and atom at the Fermi level.", "The resistivity times λ is 11.5 × 10⁻¹⁶ Ω m² along a, 12.1 along b and 12.4 along c, with a harmonic mean of 12.0."]}, "run_times": {"this_property": ["r²SCAN single point with band energies, 22 runs (16 atoms, 180 k-points): from 11 s (bands at 60 k-points) to 94 s (bands at 748 k-points) on 16 vCPUs, summing to 17 min.", "BoltzTraP2, band interpolation and Boltzmann transport, 5 runs (16 atoms, 15 bands): from 16 s (60 irreducible k-points) to 83 s (2,371 irreducible k-points) on 4 vCPUs (AMD EPYC), summing to 3.0 min.", "BoltzTraP2, band interpolation and Boltzmann transport (16 atoms, 15 bands, 6,728 irreducible k-points): 2.3 min on 32 vCPUs (AMD EPYC).", "Together these used 5.9 vCPU-hours."]}}